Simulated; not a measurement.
{"fragment": "CH2CHN", "formula": "C2H3N", "face": "NiAl(110)", "about": "Part of a network of reactions for the thermal atomic layer deposition of NiAl on itself. The slab was cut from the crystal at rev-vdW-DF2's lattice (a = 2.881 Å), and is 6.2 Å thick, with its lowest 50% of atoms held and Al and Ni outermost. In rev-vdW-DF2 it had the lowest surface energy of 8 endings of 5 low-index faces that aren't polar, each in its smallest cell, at chemical potentials midway between those of the film's equilibria with its two neighbouring solids. In rev-vdW-DF2's tests of this slab with Cl, CO and an adatom, a finer k-mesh than the energies' moved an energy of adsorption by up to 0.02 eV (1.2%), a wider cell (where the site was the same) by 0.01 eV (1.1%), and more held layers by 0.04 eV (2.9%), where the percentages are of those energies' mean size.", "method": "Plane-wave PAW DFT. rev-vdW-DF2 made the structures and vibrations, from starts that learned potentials proposed, and r²SCAN+rVV10, optB88-vdW and RPBE are single points on those structures. optB88-vdW is close kin to rev-vdW-DF2, so their agreement shows little, and RPBE has no dispersion, so it binds large fragments too weakly. A star marks what is adsorbed. Each fragment is alone in its cell on a clean face, where a film that grows is crowded and rough. Energies are electronic, with no zero-point energy unless they say so. The slab is Al32Ni32, with its lowest 32 atoms held, in a cell of 0.94 nm² by 22.5 Å, with a dipole correction. Its k-mesh is 2×2 shifted for structures and 3×3 for energies, which are extrapolated from a Gaussian smearing of 0.2 eV. Each energy had a search for lower electronic states. rev-vdW-DF2's also tested for a magnet, and the other methods have spin only where it found one. Free molecules and solids were relaxed in rev-vdW-DF2 too, in cells and meshes of their own, and each method has one cutoff for them and the slab. Atoms count as bonded within 1.22 times the sum of their covalent radii plus 0.1 Å, and hollows of different stacking aren't told apart. Wavenumbers are with the slab held still, so by the reduced mass the stretch of a bond to one of its atoms is too low, by up to about half where that atom is much the lighter.", "search": "The learned potential PET-MAD relaxed 112 starts, which were made by docking it at random sites. It then tried 64 changes to the lowest. Another learned potential relaxed 144 more starts. DFT relaxed 5 of the proposed structures.", "known_errors": ["Against 9 binding energies of H, O and small molecules on Ru, Rh and Ir, derived from measurements, the mean absolute error was 0.33 eV (29% of the mean size) in rev-vdW-DF2, 0.49 (43%) in r²SCAN+rVV10, 0.33 (29%) in optB88-vdW and 0.29 (25%) in RPBE. In rev-vdW-DF2, all of them were too strong. RPBE's error is mostly that of NH₃ and two alkanes, which it binds too weakly or not at all. In rev-vdW-DF2, 7 differences between them of over 0.2 eV (0.61 on average) were 25% off, and 100% had the right sign. So rev-vdW-DF2 missed our pass mark (0.2 eV and 25%, with differences under 50% off and 85% right in sign). Trends between faces are barely tested. No measured case had a halogen, a precursor or a large ligand, or was on Mo or a compound.", "A random 75 early fragments were searched again, about three times as hard and from another seed. In rev-vdW-DF2 that found a state over 0.1 eV lower (3% of a mean formation energy) in 6 of them, by at most 0.8 eV. The larger ones among them had had about 50 to 65 starts on PET-MAD, where later ones have 112."], "first_starts_that_became_something_else_on_PET-MAD": {"cyclo[CH2CHN]*": 3, "CH2CN* + H*": 1}, "formation_energy_eV": {"reaction": "2 CH4(g) + NH3(g) → CH2CHN* + 4 H2(g)", "rev-vdW-DF2": 2.28, "r²SCAN+rVV10": 2.52, "optB88-vdW": 2.18, "RPBE": 3.47, "range": "1.29 eV, 49% of their mean size (0.34 eV without RPBE)", "signs": "agree"}, "in_rev-vdW-DF2": {"bonded": "C to 1 Al; C to 1 Ni; N to 1 Al and 2 Ni", "bonds_to_the_slab_Å": {"C1–Al(s)": [2.05], "C4–Ni(s)": [2.2], "N6–Al(s)": [1.86], "N6–Ni(s)": [1.96, 2.09]}, "own_bonds_Å": {"C1–H2": 1.1, "C1–H3": 1.1, "C1–C4": 1.48, "C4–H5": 1.1, "C4–N6": 1.34}, "bader_charge_e": -1.52, "bader_charges_e": {"C1": -0.55, "H2": 0.01, "H3": 0.03, "C4": 0.44, "H5": 0.05, "N6": -1.5}, "work_function_eV": {"clean": 4.89, "with_it": 4.55}, "d_band_centre_of_the_bonded_atoms_when_clean_eV": -1.53, "largest_move_of_a_slab_atom_Å": 0.24, "poses_and_their_eV_above_it_on_the_structures_mesh": [["C to 1 Al; C to 1 Ni; N to 1 Al and 2 Ni", 0.0], ["N to 2 Al and 1 Ni", 0.08], ["C to 1 Al and 1 Ni; C to 1 Ni; N to 2 Al and 1 Ni", 0.11], ["C to 1 Ni (×2); N to 1 Al and 2 Ni", 0.43]], "structure_Å": "C1 0.00 0.00 2.12; H2 0.05 -0.92 2.72; H3 0.61 0.79 2.60; C4 -1.38 0.46 1.85; H5 -2.22 0.13 2.48; N6 -1.58 1.46 0.99; Al(s) 0.67 -0.21 0.19; Ni(s) -2.07 -0.23 -0.12; Al(s) -2.94 2.30 0.05; Ni(s) -0.20 2.30 -0.12"}, "run_times": ["a search for a fragment's poses with the learned potential PET-MAD (70 atoms): 256 s on 16 vCPUs (AMD EPYC).", "relaxations with a learned potential, and not DFT (70 atoms): 21 s on one shared H100.", "rev-vdW-DF2 relaxation of a slab, 6 runs (64 to 70 atoms): 23 to 510 s each on 16 vCPUs (AMD EPYC, Intel Xeon).", "rev-vdW-DF2 single point on a slab, with a search for lower electronic states, 4 runs (64 to 70 atoms): 11 to 509 s each on 16 vCPUs (AMD EPYC, Intel Xeon).", "r²SCAN+rVV10 single point on a slab, with a search for lower electronic states, 2 runs (64 to 70 atoms): 71 to 160 s each on 16 vCPUs (AMD EPYC).", "optB88-vdW single point on a slab, with a search for lower electronic states, 2 runs (64 to 70 atoms): 18 to 29 s each on 16 vCPUs (AMD EPYC).", "RPBE single point on a slab, with a search for lower electronic states, 2 runs (64 to 70 atoms): 17 to 38 s each on 16 vCPUs (AMD EPYC).", "rev-vdW-DF2 force constants of an adsorbate by finite differences in the DFT code (70 atoms): 397 s on 16 vCPUs (AMD EPYC)."]}